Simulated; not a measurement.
{"formula": "LaWN3", "space_group": "Pmc2_1", "property": "orbital make-up of the electronic states", "method": {"name": "r²SCAN, with Löwdin's projections of the states", "program": "our DFT code", "known_error": "In our tests on 61 crystals, our DFT code and VASP agreed within 0.05 eV on a centre and 1 point on a share nine times in ten, but another choice of orbitals often changes a share by 10 to 60% of itself, and typically moves a centre by 0.1 eV, or by 0.3 for an early metal's d and 0.7 for a metal's p."}, "notes": ["Our DFT code projects the states on free atoms' orbitals, made orthogonal by Löwdin's method, and our own script averages over energy, so counts and shares are approximate.", "A shell's centre is the mean energy of the middle 80% of its filled states, over all its element's atoms, and its marks are the means around their 10% and 90% points. Its count includes its share of the bonds, so a formally empty shell has one too.", "What a shell has below the lowest energy that is counted, as in the 2s bands of N, O and F, is left out, so its count can be short.", "Energies are from the valence-band top, and states are counted down to −12 eV. A shell may have gaps between its marks, so its centre is a mean and needn't be a level. Weight in a distant band can pull a mark far out, and the centre too.", "The shares of the highest filled and the lowest empty state are means over any states that are degenerate with them. Those within 0.3 eV can differ, since a flatter band nearby can outweigh that state.", "The rest of the states lies in shells that aren't named, such as most elements' outer s, or in no orbital, as between the atoms. Most metals' empty p shells aren't projected on, so their neighbours' counts and shares take in part of that weight.", "The d shell of La is wide enough to take in part of the neighbours' states, so its weight in the filled states can be too high.", "The f shell of La is empty in the free atom, so its count is mixed in from other states, and its weight in the filled states depends much on the projection.", "r²SCAN puts the empty f levels of La too low, so their share of the lowest empty states can be too high.", "These states are calculated without spin–orbit coupling, which would split W 5d."], "caution": "The crystal's structure or ground state is in some doubt; see the notes after the results.", "values": {"filled_shells": {"La 5d": {"electrons_per_atom": 1.2, "centre_eV": -3.37, "lower_mark_eV": -5.4, "upper_mark_eV": -1.1}, "La 4f": {"electrons_per_atom": 0.2, "centre_eV": -2.04, "lower_mark_eV": -4.5, "upper_mark_eV": -0.6}, "W 5d": {"electrons_per_atom": 3.4, "centre_eV": -4.53, "lower_mark_eV": -5.9, "upper_mark_eV": -2.4}, "N 2p": {"electrons_per_atom": 4.0, "centre_eV": -3.04, "lower_mark_eV": -5.6, "upper_mark_eV": -0.9}}, "shares_within_0.3_eV_of_the_valence_band_top_percent": {"N 2p": 88, "La 5d": 5, "La 4f": 5, "W 5d": 1, "the rest": 1}, "shares_within_0.3_eV_of_the_conduction_band_bottom_percent": {"W 5d": 55, "N 2p": 29, "La 4f": 9, "La 5d": 5, "the rest": 2}, "shares_of_the_highest_filled_state_percent": {"N 2p": 89, "La 4f": 7, "La 5d": 2, "W 5d": 1, "the rest": 1}, "shares_of_the_lowest_empty_state_percent": {"W 5d": 57, "N 2p": 28, "La 4f": 10, "La 5d": 3, "the rest": 2}}, "structure": {"cell": {"a": 3.955, "b": 5.683, "c": 5.81}, "sites": [["La", "2a", 0, 0.2394, 0], ["W", "2b", 0.5, 0.2581, 0.4957], ["N", "2a", 0, 0.252, 0.4343], ["N", "2b", 0.5, 0.0357, 0.728], ["N", "2b", 0.5, 0.4647, 0.1617]], "relaxed_in": "r²SCAN", "starting_structure": "a calculated one from the Alexandria database"}, "ground_state": {"method": "r²SCAN", "program": "our DFT code", "energy_above_hull_meV_per_atom": 12, "magnetic_order": "none"}, "notes_on_the_results": {"notes": ["The remaining notes are on the crystal's structure and ground state.", "The crystal lies 12 meV per atom above another structure of this formula, one from the Materials Project in space group R3c.", "At its size, the gap in r²SCAN is typically 20 to 40% too narrow, by our tests, and can be under half the real one."]}, "run_times": {"this_property": ["Our DFT code, r²SCAN single point with density of states (10 atoms, 200 k-points, 1,400-point k-mesh for the density of states): 39 s on 16 vCPUs (Intel Xeon)."]}}